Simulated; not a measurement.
{"formula": "HfOS", "space_group": "P2_13", "property": "point defect", "of": {"defect": "interstitial S"}, "method": {"name": "HSE06 supercell at one k-point, with the atoms held where r²SCAN left them after a search in PBEsol, and corrected for its size", "program": "VASP 6.6.1, with our DFT code for the band gap and the permittivities, and pydefect 0.10.1 for the correction", "known_error": "This sort of defect wasn't checked systematically, but donors' levels deeper than 0.1 eV were 0.3 eV from measured ones on average, and anion vacancies' 0.5 eV."}, "notes": ["Only its likeliest places were calculated, so a lower one may have been missed. Only the nearest neighbours are listed, so longer bonds may be left out.", "The remaining notes are on the crystal's structure and ground state.", "The gap in r²SCAN is typically 20 to 30% too narrow, by our tests.", "With spin–orbit coupling a gap in r²SCAN is usually too narrow, so it needn't be nearer the real one than the gap without."], "caution": "Some of these results are doubtful; see the notes after them.", "structure": {"cell": {"a": 5.681}, "sites": [["Hf", "4a", 0.32, 0.32, 0.32], ["O", "4a", 0.9048, 0.9048, 0.9048], ["S", "4a", 0.5812, 0.5812, 0.5812]], "relaxed_in": "r²SCAN", "starting_structure": "a calculated one from the Materials Project"}, "values": {"host_band_gap_eV": 4.01, "stable_charges": [2, 0, -2], "transition_levels": [{"charges": "+2/0", "above_valence_band_eV": 0.71, "below_conduction_band_eV": 3.3}, {"charges": "0/-2", "above_valence_band_eV": 3.1, "below_conduction_band_eV": 0.91}]}, "ground_state": {"method": "r²SCAN", "program": "our DFT code", "energy_above_hull_meV_per_atom": 0, "magnetic_order": "none"}, "notes_on_the_results": {"notes": ["Charges from +2 to −2 were calculated, in a supercell of 48 atoms whose images lie 9.8 Å apart. There, at one mean-value k-point, away from Γ, VASP relaxed 22 defect structures with PBEsol, and then, with r²SCAN, the best at each charge that the defect held. A relaxation stops, often at its first step in the second functional, once it is predicted to gain under 4 meV more in the first or 8 meV in the second, and that gain is counted. One that runs out of steps may have up to 50 meV left. The size correction (after Kumagai and Oba) uses a static permittivity of 15.4.", "VASP then ran HSE06 on six of the defect's structures and on the perfect cell, with the atoms held. Those are the states that were stable in r²SCAN or might become so, and the hybrid hasn't tested any other charge. The valence-band top is the perfect cell's highest level, moved by r²SCAN's step from its k-point to the true top, and the gap of 4.0 eV is HSE06's by our DFT code. These values leave out spin–orbit coupling, which narrows the ground state's gap by 0.11 eV.", "As the Fermi level rises through the gap, the defect's charge goes from +2 to 0, then −2. (+2/0) lies 0.71 eV above the valence-band top and 3.30 eV below the conduction-band bottom. It takes more than one electron at once (negative U), and there the charge +1 lies 0.24 eV higher. (0/−2) lies 3.10 eV above the valence-band top and 0.91 eV below the conduction-band bottom. It takes more than one electron at once (negative U), and there the charge −1 lies 0.88 eV higher.", "Counting from the valence-band top, the study from r²SCAN's energies, in the same gap, has (+2/0) at 0.68 eV; (0/−2) at 3.04 eV.", "At a charge of −2, it has 1 O at 2.33 Å, 4 Hf at 2.48 to 2.56 Å and 3 S at 2.60 Å, and one O atom has moved 0.9 Å away from it. At a charge of 0, it has 1 S at 1.99 Å, and one S atom has moved 0.7 Å away from it. At a charge of +2, it has 2 S at 1.96 to 2.12 Å and 1 O at 2.28 Å.", "HSE06 often makes so wide a gap too narrow, by a few tenths of an eV or, in the widest, by over 2 eV, so levels may lie further from one edge or both than is given, and one just inside the true gap may be missed.", "The remaining notes are on the crystal's structure and ground state.", "Learned potentials relaxed some other structures of this formula and put them higher, and DFT didn't calculate them, so one may still be lower."]}, "run_times": {"this_property": ["Our DFT code, r²SCAN single point (12 atoms, 54 k-points): 14 s on 4 vCPUs (Intel Xeon).", "Our DFT code, HSE06 single point with band energies (12 atoms, 32 k-points, bands at 2 k-points): 25 s on 16 vCPUs (AMD EPYC).", "Our DFT code, r²SCAN single point with band energies (12 atoms, 5×5×5 k-mesh, bands at 4 k-points): 9 s on 4 vCPUs (AMD EPYC).", "Our DFT code, r²SCAN DFPT Γ-point phonons, permittivity and Born charges with their ground state (12 atoms, 54 k-points, further k-points of its own for the field's response): 19 s on 16 vCPUs (AMD EPYC).", "pydefect, finite-size charge corrections, 29 runs: 2 to 4 s each on 4 vCPUs, summing to 85 s.", "Its runs, timed or not, include those on the perfect crystal, and the semilocal search for the defect's structures."]}}